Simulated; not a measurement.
{"formula": "CuSbAs2", "space_group": "I-42d", "property": "Bader charges", "method": {"name": "r²SCAN+rVV10, with Bader's analysis of the density", "program": "our DFT code", "known_error": "In our tests on over 100 crystals, our DFT code's and VASP's mean charges of an element differed by 0.01 e in the median, and by about 0.3 e at most, in perchlorates, where our DFT code's match a calculation with all the electrons."}, "notes": ["A Bader charge is not an oxidation state: in a salt it's usually smaller, and in an alloy it also counts how the atoms share the space.", "Our own script averages the atoms' charges, and gives any maximum of the density on a bond between two like atoms of a non-metal or metalloid to those atoms.", "Electrons between the atoms, as in an electride, count as an atom's unless the density has a maximum there.", "The values leave out spin–orbit coupling."], "structure": {"cell": {"a": 5.745, "c": 11.568}, "sites": [["Cu", "4a", 0, 0, 0], ["Sb", "4b", 0, 0, 0.5], ["As", "8d", 0.2059, 0.25, 0.125]], "relaxed_in": "r²SCAN+rVV10", "starting_structure": "a calculated one from the Alexandria database"}, "values": {"mean_charges_e": {"Cu": 0.19, "Sb": 0.48, "As": -0.34}, "mean_basin_volumes_Å3": {"Cu": 15.9, "Sb": 27.8, "As": 25.9}}, "ground_state": {"method": "r²SCAN+rVV10", "program": "our DFT code", "energy_above_hull_meV_per_atom": 67, "magnetic_order": "none"}, "run_times": {"this_property": ["Our DFT code, r²SCAN+rVV10 single point with Bader charges (8 atoms, 432 k-points): 37 s on 4 vCPUs (AMD EPYC)."]}}